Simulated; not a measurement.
{"formula": "ScCuZn", "space_group": "Amm2", "property": "relaxed structure and formation energy", "method": {"name": "r²SCAN", "program": "dft", "known_error": "On alloys and other crystals with few anions or none in our tests, it missed measured formation enthalpies by 0.05 eV per atom and volumes by 1.5% on average. Its competing phases and elements may have used any of our builds. Put on one zero, their energies agreed within 0.13 meV per atom in nine of ten, but about one magnetic run in fifty ended in another state."}, "notes": ["A learned potential took the relaxation's first steps, and DFT finished it. No distortion of lower symmetry was looked for, except any that an order of spins or orbitals brings, so the crystal may be unstable against one.", "The hull is built from a list of measured and predicted phases of these elements, in the same method. Most of those were relaxed by a learned potential and then loosely by DFT, which in a few left the potential's cell as it was.", "In our tests the cohesive energies of 22 transition metals missed by 0.4 eV per atom on average, and a compound carries its elements' errors in proportion.", "The states at the Fermi level are averaged over about 0.1 eV.", "A label such as Sc1 counts that element's sites, in the structure's order.", "The formation energy is relative to hcp Sc (ferromagnetic in r²SCAN, unlike the real metal; the moments lower that metal by about 40 meV per Sc atom), fcc Cu and hcp Zn.", "The relaxed crystal is itself among the listed phases, one from the Materials Project."], "caution": "Some of these results are doubtful; see the notes after them.", "values": {"formation_energy_eV_per_atom": -0.326, "energy_above_hull_meV_per_atom": 12, "cohesive_energy_eV_per_atom": 3.46, "band_gap_eV": 0.0, "states_at_fermi_level_per_eV_per_atom": 0.61, "unenhanced_sommerfeld_coefficient_mJ_per_K2_per_mol_of_atoms": 1.44, "density_g_per_cm3": 6.19, "volume_Å3_per_atom": 15.55, "magnetic_order": "none", "dimensions_of_bonding": 3, "is_polar": true, "nearest_neighbours_Å": {"Cu–Zn": 2.52, "Zn–Zn": 2.53, "Sc–Cu": 2.87}, "neighbours": {"Sc1": "7 Cu at 2.95 to 3.01 Å, 5 Zn (3 at 2.98 and 2 at 2.99 Å) and 4 Sc (1 at 3.07, 1 at 3.08 and 2 at 3.10 Å)", "Sc2": "5 Cu (2 at 2.87, 2 at 2.97 and 1 at 2.99 Å), 7 Zn (1 at 2.91, 2 at 3.04 and 4 at 3.05 Å) and 4 Sc (1 at 3.07, 2 at 3.10 and 1 at 3.32 Å)", "Cu1": "4 Zn (1 at 2.52, 1 at 2.53 and 2 at 2.54 Å), 2 Cu at 2.55 Å and 6 Sc at 2.97 to 3.00 Å [icosahedron]", "Cu2": "2 Zn at 2.55 Å, 4 Cu (2 at 2.55 and 2 at 2.56 Å) and 6 Sc (2 at 2.87, 2 at 2.95 and 2 at 3.01 Å) [icosahedron]", "Zn1": "6 Cu (2 at 2.52 and 4 at 2.55 Å) and 6 Sc (2 at 2.91 and 4 at 2.99 Å) [icosahedron]", "Zn2 and Zn3": "4 Zn at 2.53 to 2.58 Å, 2 Cu at 2.53 to 2.54 Å and 6 Sc at 2.98 to 3.05 Å [icosahedron]"}, "lowest_mixture_of_other_formulas": [{"formula": "Sc2Cu3Zn", "space_group": "P6_3/mmc", "share_of_atoms": 0.667, "formation_energy_eV_per_atom": -0.286, "structure_is_from": "Alexandria"}, {"formula": "ScZn2", "space_group": "P6/mmm", "share_of_atoms": 0.333, "formation_energy_eV_per_atom": -0.407, "structure_is_by_analogy": true}], "energy_above_that_mixture_meV_per_atom": 1}, "structure": {"cell": {"a": 8.269, "b": 5.116, "c": 8.825}, "sites": [["Sc", "4c", 0.186, 0, 0], ["Sc", "4c", 0.2992, 0, 0.3317], ["Cu", "4c", 0.2507, 0, 0.6675], ["Cu", "4d", 0, 0.2498, 0.2545], ["Zn", "2a", 0, 0, 0.5051], ["Zn", "2b", 0.5, 0, 0.8344], ["Zn", "4e", 0.5, 0.2483, 0.0821]], "relaxed_in": "r²SCAN", "before_relaxation": {"source": "a calculated one from the Materials Project", "space_group": "Amm2", "cell": {"a": 8.314, "b": 5.148, "c": 8.83}, "sites": [["Sc", "4c", 0.1862, 0, 0], ["Sc", "4c", 0.3, 0, 0.3323], ["Cu", "4c", 0.2496, 0, 0.6676], ["Cu", "4d", 0, 0.2482, 0.2528], ["Zn", "2a", 0, 0, 0.5022], ["Zn", "2b", 0.5, 0, 0.8362], ["Zn", "4e", 0.5, 0.2466, 0.083]]}}, "notes_on_the_results": {"notes": ["The crystal lies 12 meV per atom above another structure of this formula, one from OQMD in space group P-62m. That structure has a formation energy of −0.338 eV per atom and 16.0 Å³ per atom, and is listed with 9 atoms in its primitive cell. On its own mesh of k-points, that structure's gap is zero in r²SCAN.", "No lower state came from starting with parallel or opposed spins."]}, "run_times": {"relaxation_and_ground_state": ["r²SCAN single point, 12 runs: from 14 s (12 atoms, 180 k-points, light settings) to 2.2 min (24 atoms, 96 k-points, spin-polarised, light settings) on 4 vCPUs, summing to 8.8 min.", "r²SCAN relaxation (12 atoms, 216 k-points, 5 steps): 32 s on 4 vCPUs (AMD EPYC 9R45).", "r²SCAN single point with band energies (12 atoms, 256 k-points, bands at 222 k-points): 1.7 min on 4 vCPUs (Intel Xeon 6975P-C).", "Together these used 44 vCPU-minutes."]}}